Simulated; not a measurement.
{"formula": "Ti7NbN8", "space_group": "Fm-3m", "property": "dilute substitutional solute", "of": {"solute": "Cu"}, "method": {"name": "r²SCAN supercell, relaxed in a fixed cell and corrected for its strain", "program": "dft", "known_error": "In pure non-magnetic metals, plain r²SCAN missed 22 measured heats of solution by 0.13 eV on average and up to 0.5, 32 changes of volume by 0.6 Å³ and up to 3.8, with transition metals' the worst, and 18 bindings with a vacancy by 0.07 eV and up to 0.2, and all three heats at saturation were 0.3 to 0.7 eV too high; no compound was checked."}, "notes": ["One atom of Cu took the place of one of Nb or Ti or N in a supercell of 96 atoms that repeats every 10.4 Å, and the atoms were relaxed in the fixed cell. Each of five unlike sites was calculated.", "No site between the atoms was calculated. Each relaxation kept its starting symmetry, so a lower form with less would have been missed. Zero-point motion and the entropy of vibrations are left out.", "An element's sites are numbered in the order in which the structure lists them."], "values": {"replaces": "Nb", "heat_of_solution_from_its_element_eV": 1.22, "chemical_potential_of_the_replaced_atom_for_that_heat_from_its_element_eV": -1.65, "heat_of_solution_at_saturation_eV": 1.22, "change_of_volume_Å3_per_solute_atom": -2.3}, "structure": {"cell": {"a": 8.515}, "sites": [["Ti", "4a", 0, 0, 0], ["Ti", "24d", 0, 0.25, 0.25], ["Nb", "4b", 0.5, 0.5, 0.5], ["N", "8c", 0.25, 0.25, 0.25], ["N", "24e", 0.2461, 0, 0]], "relaxed_in": "r²SCAN", "starting_structure": "an ordered model of a disordered alloy, made by putting other elements into a structure from the Materials Project or the Crystallography Open Database and relaxing it with the learned potential PET-OMat"}, "ground_state": {"method": "r²SCAN", "program": "dft", "energy_above_hull_meV_per_atom": 27, "magnetic_order": "none"}, "notes_on_the_results": {"notes": ["Its heat of solution on Nb is 1.22 eV, counted from fcc Cu (space group Fm-3m). That is for the growth of the host that favours the solute most, with a chemical potential, counted from the element at 0 K, of −1.65 eV for Nb, in equilibrium with N₂ gas at 1000 K and 1 bar and solid TiN from the Materials Project. It would be 1.55 eV on Ti2, 1.84 eV on Ti1, 3.90 eV on N1 and 4.01 eV on N2, in the growth that favours each. So those differences aren't site preferences. In a growth in which the host is poorest in Nb, the Cu prefers the site of Nb to that of Ti2 by 0.34 eV. In a growth in which the host is poorest in Ti, the Cu prefers the site of Nb to that of Ti2 by 0.34 eV. In a growth in which the host is poorest in N, the Cu prefers the site of Nb to that of Ti2 by 0.34 eV. None of the compounds of Cu that were calculated would form first in that growth, so the heat at saturation is the same. The higher that is, the less dissolves. The host lies 27 meV per atom above its competing phases, which set the chemical potentials. Its own atoms' are on average that much higher, and one element's may be several times that, which would shift the heats.", "Relaxing moves the nearest atoms: 6 N by 0.02 Å outwards on average. By the cell's stress and the host's bulk modulus, each atom of Cu would shrink the crystal by 2.3 Å³, or 24% of a mean atom's volume. The Cu has next to no moment."]}, "run_times": {"this_property": ["Choice of a supercell: 2 s on 16 vCPUs (AMD EPYC).", "r²SCAN single point, 3 runs (16 atoms, 1,080 k-points): 63 to 65 s each on 4 vCPUs (AMD EPYC), summing to 3.2 min.", "r²SCAN single point, 10 runs (96 atoms): from 63 s (3×3×3 k-mesh, spin-polarised) to 7.1 min (180 k-points) on 16 vCPUs (AMD EPYC), summing to 30 min.", "r²SCAN relaxation in a fixed cell, 10 runs (96 atoms, 3×3×3 k-mesh): from 49 s (4 steps) to 2.8 min (7 steps) on 16 vCPUs (AMD EPYC), summing to 14 min.", "Together these used 12 vCPU-hours.", "Its runs, timed or not, include those on the perfect crystal, but not any shared ones behind its elements' energies and its competing phases."]}}